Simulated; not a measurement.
{"formula": "K3La3ZrO8", "space_group": "R-3m", "property": "band gap", "method": {"name": "HSE06, without phonons or spin–orbit coupling, but for the values that name the coupling", "program": "dft", "known_error": "In our tests on crystals other than halides to which it gave 4 to 6 eV, HSE06 missed 14 measured band gaps by 0.4 eV on average, nearly always too narrow, and 28 edges of absorption by as much, either way."}, "values": {"band_gap_eV": 5.01, "gap_type": "direct", "valence_top_at": "Γ", "conduction_bottom_at": "Γ", "least_direct_gap_eV": 5.01, "band_gap_with_spin_orbit_eV": 4.93}, "structure": {"cell": {"a": 7.205, "c": 18.729}, "sites": [["K", "9d", 0.5, 0, 0.5], ["La", "9e", 0.5, 0, 0], ["Zr", "3a", 0, 0, 0], ["O", "6c", 0, 0, 0.2693], ["O", "18h", 0.1478, 0.8522, 0.0587]], "relaxed_in": "r²SCAN", "starting_structure": "a calculated one from the Alexandria database"}, "ground_state": {"method": "r²SCAN", "program": "dft", "energy_above_hull_meV_per_atom": 43, "band_gap_eV": 4.05, "magnetic_order": "none"}, "notes_on_the_results": {"notes": ["The gap with spin–orbit coupling is HSE06's, less the 0.08 eV that the coupling takes from the gap in r²SCAN on this structure."]}, "run_times": {"this_property": ["HSE06 single point with band energies (15 atoms, 25 k-points, bands at 3 k-points): 28 s on 16 vCPUs (Intel Xeon).", "r²SCAN+SOC single point with band energies (15 atoms, 50 k-points, with a search for the band edges over many further k-points): 24 s on 16 vCPUs (Intel Xeon).", "Together these used 14 vCPU-minutes.", "Of these, the runs added for a study of the band edges with spin–orbit coupling (methods run: r²SCAN+SOC) used 6.4 vCPU-minutes.", "A calculation may also rest on runs that weren't added for it."]}}